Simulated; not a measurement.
{"formula": "TbVO4", "space_group": "I4_1/amd", "property": "phonon spectrum", "method": {"name": "harmonic phonons by finite displacements in r²SCAN", "program": "Our DFT code for the forces and phonopy 4.13 for the interpolation, with our own scripts for the force constants and sums", "known_error": "In our tests of r²SCAN on insulators without moments, the highest optical frequency at Γ, without any longitudinal shift, was typically 1.3% from the measured one (91 crystals) and the entropy at 298 K 1.2% (62), with nine in ten within about 6 and 4%, but one soft polar mode was 30% too low."}, "notes": ["The force constants are from frozen waves at 4 distinct wavevectors, on a superlattice that is at least 11 Å across.", "The LO–TO splitting is from Born charges and ε∞ found by perturbation theory in our DFT code with r²SCAN.", "The optical frequencies at Γ are without the shift of the longitudinal modes.", "The sums over the modes are given whether or not the crystal survives to each temperature, and leave out anharmonicity and thermal expansion.", "The sums also lack the part of the 4f electrons that are held in the core.", "An instability between the calculated wavevectors could be missed, as could a weak one to a uniform strain.", "The Debye temperature is that of a Debye spectrum with the same mean frequency, and can lie far from the usual one, which rests on the sound waves.", "The dispersion's lines are in the reciprocal axes of the conventional cell, and run from Γ up to the wave that doubles the primitive cell. A point with * is interpolated, which is least sure for the lowest branches, and can make a real mode imaginary. At ζ = 0 the longitudinal modes have their shift for that direction.", "Wavevectors q are in the reciprocal axes of the conventional cell.", "Our tests of these vibrations against measurement had no crystal with a partly filled 4f shell in the core.", "The remaining notes are on the crystal's structure and ground state.", "Tb is calculated as trivalent, with its 4f electrons held in the core, so their moment and levels are left out. Its PAW file is pslibrary's, regenerated with an added f projector that was set by agreement with VASP.", "Tb's filled 4f level can really lie above the anions' bands, and narrow the gap greatly.", "The gap in r²SCAN is usually too narrow, unless a real 4f level lies inside it."], "values": {"has_imaginary_modes": false, "highest_frequency_cm-1": 971, "optical_frequencies_at_gamma_cm-1": [91, 117, 117, 126, 159, 159, 177, 178, 178, 213, 249, 249, 260, 261, 261, 266, 311, 311, 348, 387, 391, 391, 454, 460, 489, 795, 795, 823, 833, 845, 845, 899, 915], "highest_longitudinal_frequency_at_gamma_cm-1": 968, "frequencies_at_zone_boundary_cm-1": {"q = (0, 0, 1)": [49, 49, 103, 103, 125, 125, 162, 162, 180, 180, 187, 187, 236, 236, 263, 263, 263, 263, 291, 291, 298, 298, 376, 376, 417, 417, 488, 488, 788, 788, 858, 858, 896, 896, 907, 907], "q = (1/2, 0, 1/2)": [70, 95, 113, 119, 122, 134, 139, 160, 172, 174, 192, 193, 232, 251, 255, 260, 274, 286, 296, 311, 332, 332, 346, 362, 400, 419, 461, 512, 802, 806, 808, 840, 855, 900, 904, 963], "q = (1/2, 1/2, 0)": [83, 83, 117, 117, 138, 138, 154, 154, 169, 169, 188, 188, 220, 220, 260, 260, 264, 264, 306, 306, 340, 340, 341, 341, 434, 434, 472, 472, 814, 814, 838, 838, 894, 894, 916, 916]}, "dispersion_cm-1": {"(ζ, 0, 0)": {"ζ = 0": [0, 0, 0, 91, 117, 117, 126, 159, 159, 177, 178, 213, 214, 249, 249, 260, 261, 266, 288, 311, 311, 348, 387, 391, 391, 454, 460, 489, 795, 823, 833, 845, 845, 899, 915, 938], "ζ = 1/2*": [45, 64, 103, 117, 131, 134, 135, 152, 170, 174, 178, 207, 217, 236, 253, 258, 258, 274, 281, 305, 324, 340, 345, 387, 410, 444, 462, 492, 793, 817, 834, 853, 876, 897, 906, 931], "ζ = 1": [49, 49, 103, 103, 125, 125, 162, 162, 180, 180, 187, 187, 236, 236, 263, 263, 263, 263, 291, 291, 298, 298, 376, 376, 417, 417, 488, 488, 788, 788, 858, 858, 896, 896, 907, 907]}, "(ζ, ζ, 0)": {"ζ = 0": [0, 0, 0, 91, 117, 117, 126, 159, 159, 177, 178, 213, 214, 249, 249, 260, 261, 266, 288, 311, 311, 348, 387, 391, 391, 454, 460, 489, 795, 823, 833, 845, 845, 899, 915, 938], "ζ = 1/4*": [44, 68, 87, 108, 113, 124, 132, 157, 167, 173, 184, 209, 216, 234, 251, 252, 271, 275, 287, 314, 319, 335, 373, 375, 403, 455, 457, 486, 801, 822, 832, 846, 865, 901, 908, 935], "ζ = 1/2": [83, 83, 117, 117, 138, 138, 154, 154, 169, 169, 188, 188, 220, 220, 260, 260, 264, 264, 306, 306, 340, 340, 341, 341, 434, 434, 472, 472, 814, 814, 838, 838, 894, 894, 916, 916]}, "(0, 0, ζ)": {"ζ = 0": [0, 0, 0, 91, 117, 117, 126, 159, 159, 177, 178, 178, 249, 249, 260, 261, 261, 266, 311, 311, 317, 348, 387, 391, 391, 460, 462, 489, 795, 795, 833, 845, 845, 899, 915, 968], "ζ = 1/2*": [61, 61, 88, 88, 112, 141, 141, 148, 163, 195, 195, 199, 222, 254, 254, 267, 277, 296, 296, 322, 322, 324, 347, 347, 391, 420, 465, 522, 803, 803, 816, 838, 838, 901, 906, 968], "ζ = 1": [49, 49, 103, 103, 125, 125, 162, 162, 180, 180, 187, 187, 236, 236, 263, 263, 263, 263, 291, 291, 298, 298, 376, 376, 417, 417, 488, 488, 788, 788, 858, 858, 896, 896, 907, 907]}}, "density_of_states": {"bin_width_cm-1": 50, "percent_of_modes": [1, 5, 14, 14, 6, 14, 9, 5, 5, 4, 1, 0, 0, 0, 0, 1, 10, 4, 6, 1]}, "mean_frequency_cm-1": 385, "mean_frequency_by_element_cm-1": {"Tb": 137, "V": 434, "O": 435}, "debye_temperature_of_the_mean_frequency_K": 738, "widest_gap_cm-1": 266, "branch_groups": [{"branches": 28, "range_cm-1": [0, 522], "kinetic_energy_percent": {"O": 64, "Tb": 21, "V": 15}}, {"branches": 8, "range_cm-1": [788, 971], "kinetic_energy_percent": {"O": 77, "V": 23}}], "zero_point_energy_meV_per_atom": 71.6, "vibrational_free_energy_meV_per_atom": {"50 K": 71, "100 K": 70, "200 K": 60, "298 K": 43, "600 K": -45, "1000 K": -215}, "vibrational_entropy_J_per_K_mol_atoms": {"50 K": 1.3, "100 K": 5.2, "200 K": 13.4, "298 K": 20.1, "600 K": 34.7, "1000 K": 46.7}, "isochoric_heat_capacity_J_per_K_mol_atoms": {"50 K": 3.1, "100 K": 8.6, "200 K": 15.1, "298 K": 18.5, "600 K": 22.7, "1000 K": 24.0}, "isochoric_specific_heat_at_298_K_J_per_g_K": 0.405, "mean_on_site_force_constant_N_per_m": {"Tb": 216, "V": 821, "O": 247}, "rms_displacement_along_one_axis_at_298_K_Å": {"Tb": 0.068, "V": 0.066, "O": 0.095}, "rms_displacement_along_one_axis_at_0_K_Å": {"Tb": 0.031, "V": 0.036, "O": 0.06}, "rms_displacement_by_axis_at_298_K_Å": {"Tb": {"c": 0.062, "perpendicular to c": 0.07}, "V": {"c": 0.058, "perpendicular to c": 0.07}, "O": {"c": 0.085, "perpendicular to c": 0.1}}}, "measured": ["The measured highest Raman-active phonon that isn't an LO mode is 885 cm⁻¹, at room temperature, by Raman spectroscopy (quoted by Errandonea and Garg, arXiv:1805.12418, 2018).", "A measured frequency includes anharmonicity, which a harmonic one leaves out, and a mode that the measurement doesn't see can lie higher.", "Measured: highest zone-centre phonon 885 cm⁻¹ (Raman).", "Measured: highest zone-centre phonon 882 cm⁻¹ (Raman)."], "structure": {"origin_choice": 2, "cell": {"a": 7.157, "c": 6.291}, "sites": [["Tb", "4a", 0, 0.75, 0.125], ["V", "4b", 0, 0.25, 0.375], ["O", "16h", 0, 0.0667, 0.2015]], "relaxed_in": "r²SCAN", "starting_structure": "a measured one from the Crystallography Open Database"}, "ground_state": {"method": "r²SCAN", "program": "our DFT code", "energy_above_hull_meV_per_atom": 0, "magnetic_order_without_4f_moments": "none"}, "notes_on_the_results": {"notes": ["The zone's boundary is listed only where a wave doubles the cell. The softest mode there has 64% of its kinetic energy on Tb, 19% on O and 17% on V, and moves the atoms mostly perpendicular to c.", "The remaining notes are on the crystal's structure and ground state.", "An estimate puts this formula's other structure higher. It rests on a stored DFT result in our DFT code's r²SCAN+rVV10, shifted by a fit to the scale of our DFT code's r²SCAN. Only the shift depends on a structure that a learned potential relaxed."]}, "run_times": {"this_property": ["Our DFT code, r²SCAN single point, 9 runs (12 atoms, 128 k-points): 13 to 30 s each on 4 vCPUs (AMD EPYC), summing to 4.2 min.", "Our DFT code, r²SCAN single point, 19 runs (24 atoms, 64 k-points): 15 to 27 s each on 16 vCPUs, summing to 6.3 min.", "Our DFT code, r²SCAN DFPT permittivity and Born charges with their ground state (12 atoms, 4×4×4 k-mesh): 78 s on 4 vCPUs (Intel Xeon 6975P-C).", "phonopy, phonon spectrum and thermal properties from given force constants (12 atoms): 12 s on 4 vCPUs (Intel Xeon).", "phonopy, phonon density of states from given force constants (12 atoms): 5 s on 4 vCPUs (Intel Xeon).", "phonopy, phonon dispersion from given force constants (12 atoms): 2 s on 4 vCPUs (Intel Xeon).", "Together these used 2.1 vCPU-hours."]}}